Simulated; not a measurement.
{"property": "core-level binding energies and their shifts (XPS)", "surface": "bare Ir(111)", "species": "What this step leaves on the surface.", "step": "Dissociative adsorption, on bare Ir(111): Pt(MeCp)Me₃ dissociates at its bond to Me", "equation": "Pt(MeCp)Me₃ → Pt(MeCp)Me₂* + Me*", "notation": "A star marks what is bound to the surface. MeCp is methylcyclopentadienyl and Me is methyl.", "molecules": ["Pt(MeCp)Me₃, trimethyl(methylcyclopentadienyl)platinum"], "structure_from": "r²SCAN+rVV10 in our DFT code relaxed it, after a search with a learned potential. Nothing here shows that the step occurs, and the product may have lower forms.", "series": ["Core levels after a step on several surfaces: Pt(MeCp)Me₃ dissociates at its bond to Me, changing the surface"], "slab": "The slab was cut from the bulk crystal, with 4 atomic layers. The lowest 2 are held at the bulk's places.", "definition": "A binding energy is the energy that takes one electron out of that atom's core shell, with the other electrons relaxed and the nuclei held, as in the main line of an X-ray photoelectron spectrum (XPS). It counts from the Fermi level. For a shift from a gas, the clean face's work function is added. A shift is this line less the other, so that a positive one is a higher binding energy. Its initial-state part is the change in the depth of the shell's Kohn–Sham level without a hole, and its final-state part is the rest, which is negative where the hole is better screened. Satellites, multiplets and vibrations are left out.", "method": "Plane-wave PAW DFT in VASP 6.6.1, in r²SCAN, RPBE and PBEsol, all on that one structure, with a cutoff of 450 eV, real-space projectors, Gaussian smearing of 0.15 eV, a shifted 3×3 mesh, and the Coulomb kernel cut off across the vacuum. The PAW files are Ir, Pt, C and H. Each energy is the difference of two self-consistent total energies, with and without the hole (ΔSCF). The hole is spherical and has no spin, and the rest of the core is frozen. The runs have no spin. The electron goes to the Fermi level. Our own classical correction, for a charge and its mirror image with the calculated dipole, takes out the repulsion of the hole's periodic images. Charges are Bader's, from critic2, and count the hole's own. They're only a rough guide to a shift, since a hole makes its atom's basin swell, and the border between two atoms of one element moves easily. So a species' gain of Bader electrons overstates what the hole draws from the slab, most of all where its atom is bonded to the surface. A bond here is a distance within about 0.4 Å of the sum of two covalent radii.", "scale": "The calculation gives only differences, so each functional is made to match one measured line of each element, which no shift depends on: Pt 4f7/2 at 71.07 eV from the Fermi level in platinum (as given by NIST Technical Note 1289); C 1s at 290.84 eV in CH4 gas (as given by Wang and Chong, 2025); Ir 4f7/2 at 60.8 eV from the Fermi level in iridium (as given by the X-Ray Data Booklet).", "known_errors": "Our lab check was on faces of metals, clean and with atoms or small molecules. r²SCAN missed 19 measured shifts of the substrate's own top atoms by 0.07 eV on average, or 20% of their mean size (RPBE by 0.06 eV and PBEsol by 0.06 eV), and by 0.1 at most, and had the right sign in 15 of the 15 of 0.2 eV or more. It missed 34 binding energies by 0.20 eV on average, or 0.05% (RPBE by 0.26 eV and PBEsol by 0.27 eV), and by 0.7 at most. In a change of those from one species or surface to another it missed by 0.29 eV, or 23% of the changes' mean size. That met our own marks. It had no case like this one, with such a species on this sort of substrate, so these values' errors may be larger. A transition metal's own line in a compound is less sure: r²SCAN missed 6 measured shifts of Ti, Cr, Fe and Co between gases by 0.45 eV on average, or 18% (HSE06 by 0.30 eV). The scale of Pt is set in a metallic crystal, and carries over to other materials less well. On such scales r²SCAN's binding energies of gases were off from measurements by -0.1 to +0.1 eV for Sn, -1.2 to -0.3 eV for Ti, -1.1 to -0.3 eV for Cr, +0.3 to +0.4 eV for Fe and +0.2 to +0.9 eV for Co (at most 0.3%), and no other element was tested. A distance between such a line and another element's has that error too, and shifts between like compounds should be surer. On the molecules by which we chose the PAW files, r²SCAN's shifts differed on average from those of all-electron PySCF, whose whole core relaxes, by 0.03 eV for Pt (2%; 3 molecules; 0.05 eV in the final-state part alone) and 0.05 eV for C (1%; 10 molecules; 0.03 eV in the final-state part alone). No all-electron calculation has tested the frozen core of Ir. In tests on Al, Cu or Ru, a line moved by 0.02 eV on average and 0.07 at most with the holes twice as far apart, at the same coverage (6 holes, in PBEsol); by 0.01 eV on average and 0.02 at most with a finer k-mesh (6 holes, in PBEsol); by 0.04 eV on average and 0.14 at most with a cutoff of 600 eV and exact projectors (6 holes, in r²SCAN). At the top of a tall species the holes' distance moved one by 0.11 eV. No thicker slab of a metal was tested. No shift of a surface species from a free molecule was checked against measurements, and such a one also has the error of the face's vacuum level. The lines are for this coverage, and include the field of the species in the other cells. In three PBEsol tests outside metals, a quarter of the coverage moved a line by 0.14 to 0.37 eV, or 14 to 27% of the species' change to the vacuum level. A line also depends on its structure: bonds 0.02 Å shorter moved one molecule's Hf 4f by 0.22 eV.", "doubts_on_the_structure": ["Each line's atom is described by its bonds in the structure that was used."], "substrate": {"about": "Its own lines are of a hole in a supercell of 64 atoms of the bulk crystal, at the slab's calculated lattice. The scales' crystals have lattices of their own, so even a pure metal's line can differ a little from the one that sets its scale.", "binding_energy_eV": {"Ir 4f7/2": {"r²SCAN": 60.81, "RPBE": 60.81, "PBEsol": 60.81}}, "clean_face's_work_function_eV": {"r²SCAN": 5.56, "RPBE": 5.35, "PBEsol": 5.64}, "work_function_with_the_species_in_r²SCAN_eV": 4.2}, "lines": [{"line": "Pt 4f7/2", "atom": "Pt1", "which_is": "Pt in C8H13Pt, bonded to 4 C, and to 3 Ir of the surface", "atoms_like_it_with_itself": 1, "bond_lengths_ang": {"C": [2.09, 2.09, 2.34, 2.35], "surface Ir": [2.57, 2.63, 2.82]}, "height_over_the_clean_face's_outermost_heavy_atom_ang": 2.1, "binding_energy_eV": {"r²SCAN": 72.13, "RPBE": 71.99, "PBEsol": 71.91}, "shifts": [{"from": "free Pt(MeCp)Me3's Pt bonded to 8 C", "eV": {"r²SCAN": -1.3, "RPBE": -1.38, "PBEsol": -1.15}, "initial-state_part_in_r²SCAN_eV": 1.51, "final-state_part_in_r²SCAN_eV": -2.81}], "in_r²SCAN": {"bader_charge_without_and_with_the_hole_e": [0.18, 0.15], "species'_gain_of_bader_electrons_with_the_hole": 0.97, "correction_for_the_hole's_images_already_included_eV": 0.0}}, {"line": "C 1s", "atom": "C2", "which_is": "C in C8H13Pt, bonded to H and 2 C, and to Ir of the surface", "atoms_like_it_with_itself": 2, "bond_lengths_ang": {"H": [1.09], "C": [1.47, 1.51], "surface Ir": [2.14]}, "height_over_the_clean_face's_outermost_heavy_atom_ang": 2.2, "binding_energy_eV": {"r²SCAN": 283.64, "RPBE": 283.71, "PBEsol": 283.81}, "shifts": [{"from": "free Pt(MeCp)Me3's C bonded to H, 2 C and Pt (the mean of 2 such atoms, at 290.23 eV in r²SCAN, which lie from 290.20 to 290.27)", "eV": {"RPBE": -1.1, "PBEsol": -0.89}, "initial-state_part_in_r²SCAN_eV": 1.29, "final-state_part_in_r²SCAN_eV": -2.31}], "in_r²SCAN": {"bader_charge_without_and_with_the_hole_e": [-0.07, -1.06], "species'_gain_of_bader_electrons_with_the_hole": 0.93, "correction_for_the_hole's_images_already_included_eV": 0.0}}, {"line": "C 1s", "atom": "C3", "which_is": "C in CH3, bonded to 3 H, and to Ir of the surface", "atoms_like_it_with_itself": 1, "bond_lengths_ang": {"H": [1.09, 1.09, 1.09], "surface Ir": [2.11]}, "height_over_the_clean_face's_outermost_heavy_atom_ang": 2.2, "binding_energy_eV": {"r²SCAN": 282.84, "RPBE": 282.94, "PBEsol": 282.95}, "shifts": [{"from": "free Pt(MeCp)Me3's C bonded to 3 H and Pt", "eV": {"r²SCAN": -0.87, "RPBE": -0.97, "PBEsol": -0.78}, "initial-state_part_in_r²SCAN_eV": 1.37, "final-state_part_in_r²SCAN_eV": -2.24}], "in_r²SCAN": {"bader_charge_without_and_with_the_hole_e": [-0.15, -1.1], "species'_gain_of_bader_electrons_with_the_hole": 0.8, "correction_for_the_hole's_images_already_included_eV": -0.01}}, {"line": "C 1s", "atom": "C4", "which_is": "C in C8H13Pt, bonded to H, 2 C and Pt", "atoms_like_it_with_itself": 2, "bond_lengths_ang": {"H": [1.08], "C": [1.42, 1.42], "Pt": [2.34]}, "height_over_the_clean_face's_outermost_heavy_atom_ang": 3.6, "binding_energy_eV": {"r²SCAN": 284.08, "RPBE": 284.07, "PBEsol": 284.16}, "shifts": [{"from": "free Pt(MeCp)Me3's C bonded to H, 2 C and Pt (the mean of 2 such atoms, at 289.99 eV in r²SCAN)", "eV": {"r²SCAN": -0.35, "RPBE": -0.51, "PBEsol": -0.32}, "initial-state_part_in_r²SCAN_eV": 1.77, "final-state_part_in_r²SCAN_eV": -2.12}], "in_r²SCAN": {"bader_charge_without_and_with_the_hole_e": [-0.17, -1.23], "species'_gain_of_bader_electrons_with_the_hole": 0.9, "range_of_the_like_atoms'_initial-state_shifts_from_this_one_eV": [0.0, 0.32], "correction_for_the_hole's_images_already_included_eV": -0.01}}, {"line": "C 1s", "atom": "C5", "which_is": "C in C8H13Pt, bonded to 3 H and Pt", "atoms_like_it_with_itself": 2, "bond_lengths_ang": {"H": [1.09, 1.09, 1.09], "Pt": [2.09]}, "height_over_the_clean_face's_outermost_heavy_atom_ang": 3.4, "binding_energy_eV": {"r²SCAN": 283.04, "RPBE": 283.11, "PBEsol": 283.13}, "shifts": [{"from": "free Pt(MeCp)Me3's C bonded to 3 H and Pt", "eV": {"r²SCAN": -0.68, "RPBE": -0.79, "PBEsol": -0.61}, "initial-state_part_in_r²SCAN_eV": 1.61, "final-state_part_in_r²SCAN_eV": -2.29}], "in_r²SCAN": {"bader_charge_without_and_with_the_hole_e": [-0.13, -1.07], "species'_gain_of_bader_electrons_with_the_hole": 0.82, "correction_for_the_hole's_images_already_included_eV": -0.03}}, {"line": "C 1s", "atom": "C6", "which_is": "C in C8H13Pt, bonded to 3 C", "atoms_like_it_with_itself": 1, "bond_lengths_ang": {"C": [1.42, 1.44, 1.47]}, "height_over_the_clean_face's_outermost_heavy_atom_ang": 3.1, "binding_energy_eV": {"r²SCAN": 283.49, "RPBE": 283.47, "PBEsol": 283.65}, "shifts": [{"from": "free Pt(MeCp)Me3's C bonded to 3 C and Pt", "eV": {"r²SCAN": -1.49, "RPBE": -1.63, "PBEsol": -1.39}, "initial-state_part_in_r²SCAN_eV": 1.68, "final-state_part_in_r²SCAN_eV": -3.17}], "in_r²SCAN": {"bader_charge_without_and_with_the_hole_e": [-0.07, -1.19], "species'_gain_of_bader_electrons_with_the_hole": 0.92, "correction_for_the_hole's_images_already_included_eV": 0.0}}, {"line": "C 1s", "atom": "C7", "which_is": "C in C8H13Pt, bonded to 3 H and C", "atoms_like_it_with_itself": 1, "bond_lengths_ang": {"H": [1.09, 1.09, 1.11], "C": [1.47]}, "height_over_the_clean_face's_outermost_heavy_atom_ang": 3.3, "binding_energy_eV": {"r²SCAN": 284.39, "RPBE": 284.39, "PBEsol": 284.34}, "shifts": [{"from": "free Pt(MeCp)Me3's C bonded to 3 H and C", "eV": {"r²SCAN": -0.85, "RPBE": -0.99, "PBEsol": -0.82}, "initial-state_part_in_r²SCAN_eV": 1.35, "final-state_part_in_r²SCAN_eV": -2.2}], "in_r²SCAN": {"bader_charge_without_and_with_the_hole_e": [-0.05, -1.14], "species'_gain_of_bader_electrons_with_the_hole": 0.7, "correction_for_the_hole's_images_already_included_eV": -0.03}}, {"line": "Ir 4f7/2", "atom": "Ir8", "which_is": "surface Ir bonded to 9 Ir, and to Pt of the species", "atoms_like_it_with_itself": 3, "bond_lengths_ang": {"Ir": "2.64 to 2.76", "species Pt": [2.63]}, "height_over_the_clean_face's_outermost_heavy_atom_ang": 0.0, "binding_energy_eV": {"r²SCAN": 60.35, "RPBE": 60.37, "PBEsol": 60.38}, "shifts": [{"from": "the substrate's own line", "eV": {"r²SCAN": -0.46, "RPBE": -0.44, "PBEsol": -0.43}, "initial-state_part_in_r²SCAN_eV": -0.5, "final-state_part_in_r²SCAN_eV": 0.04}], "in_r²SCAN": {"bader_charge_without_and_with_the_hole_e": [-0.09, -0.25], "range_of_the_like_atoms'_initial-state_shifts_from_this_one_eV": [-0.05, 0.23], "correction_for_the_hole's_images_already_included_eV": 0.0}}, {"line": "Ir 4f7/2", "atom": "Ir9", "which_is": "surface Ir bonded to 9 Ir, and to C of the species", "atoms_like_it_with_itself": 3, "bond_lengths_ang": {"Ir": "2.71 to 2.76", "species C": [2.14]}, "height_over_the_clean_face's_outermost_heavy_atom_ang": 0.1, "binding_energy_eV": {"r²SCAN": 60.51, "RPBE": 60.52, "PBEsol": 60.52}, "shifts": [{"from": "the substrate's own line", "eV": {"r²SCAN": -0.3, "RPBE": -0.29, "PBEsol": -0.29}, "initial-state_part_in_r²SCAN_eV": -0.41, "final-state_part_in_r²SCAN_eV": 0.11}], "in_r²SCAN": {"bader_charge_without_and_with_the_hole_e": [0.07, -0.11], "correction_for_the_hole's_images_already_included_eV": 0.0}}], "agreement_of_the_functionals": {"shifts_whose_sign_they_agree_on": 9, "shifts_whose_sign_they_disagree_on": 0, "their_mean_span": "0.16 eV, or 20% of the shifts' mean size"}, "clean_face's_top_atoms'_binding_energies_in_r²SCAN_eV": ["Ir bonded to 9 Ir, 0.0 Å deep: 60.34", "Ir bonded to 12 Ir, 2.2 Å deep: 60.96"], "structure": {"about": "In Å, with z along the outward normal. The atoms with lines are numbered, and the rest of the species and the slab's nearest atoms follow.", "cell_ang": [[10.844, 0.0, 0.0], [-5.422, 9.391, 0.0], [0.0, 0.0, 22.0]], "atoms": ["Pt1 0.00 0.00 0.00", "C2 3.01 1.40 0.03", "C3 1.34 -5.29 0.09", "C4 1.85 -0.08 1.44", "C5 -1.17 1.24 1.21", "C6 2.95 -0.79 0.90", "C7 3.27 -2.20 1.19", "Ir8 1.37 -0.55 -2.18", "Ir9 2.73 1.85 -2.05", "C 3.73 0.08 0.06", "C 1.81 1.22 0.87", "H 1.30 -0.42 2.31", "H 4.35 -2.39 1.16", "H 2.84 -2.83 0.39", "H 2.85 -2.54 2.14", "H 4.80 0.08 0.27", "H 3.60 2.27 0.35", "H 1.28 2.07 1.28", "C -0.85 -1.46 1.22", "H -0.23 -2.35 1.10", "H -1.86 -1.67 0.86", "H -0.88 -1.15 2.26", "H 2.37 -5.24 0.47", "H 0.76 -4.46 0.48", "H 0.90 -6.23 0.43", "H -1.06 2.25 0.83", "H -2.21 0.92 1.14", "H -0.83 1.18 2.25", "Ir 1.37 -5.21 -2.01", "Ir 4.06 -0.51 -2.05", "Ir 2.72 -2.87 -2.16", "Ir -1.38 -0.51 -2.11", "Ir 1.36 -2.07 -4.33", "Ir 2.73 0.29 -4.32", "Ir 0.01 0.28 -4.33", "Ir 0.01 -2.86 -2.15", "Ir 4.07 4.20 -2.16", "Ir 0.01 1.85 -2.12", "Ir 1.36 4.20 -2.15", "Ir 5.45 1.85 -2.18", "Ir 4.06 2.62 -4.32", "Ir 1.37 2.62 -4.31", "Ir -1.33 4.18 -2.16", "Ir -4.05 -0.52 -2.15", "Ir 2.71 6.53 -2.15", "Ir 8.14 1.84 -2.17", "Ir 0.02 6.53 -2.15"]}, "run_times": ["the ground state of a slab in VASP, in PBEsol and then RPBE and then r²SCAN (90 atoms): 3,780 s on 16 vCPUs (AMD EPYC).", "a core hole of a slab in VASP, in PBEsol and then RPBE and then r²SCAN, 9 runs (90 atoms): 1,558 to 3,940 s each on 16 vCPUs (AMD EPYC, Intel Xeon)."]}